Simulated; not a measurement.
{"formula": "HoPO4", "space_group": "I4_1/amd", "property": "the optical frequencies, with the atoms that move in each", "method": {"name": "lattice dynamics at Γ, starting from the crystal as relaxed in r²SCAN+D4", "program": "our DFT code", "run_in": "r²SCAN+D4", "as_run": ["Our DFT code calculated the vibrations at Γ from displacements in r²SCAN+D4, for the relaxed crystal."], "in_general": "The harmonic frequencies at the zone centre of the primitive cell are calculated in the ground state's own method and magnetic order, for a metal or an insulator. They leave out the longitudinal shift, anharmonicity and the rest of the zone, so they can't show that a crystal is stable. Against 15 or more crystals' measurements, r²SCAN's and HSE06's highest frequency was typically 2 or 3% off, more if soft. Our DFT code gives the force constants, or VASP the forces on displaced atoms, from which our own scripts take them. The scripts impose the crystal's symmetry and the acoustic sum rule, and find the modes.", "caveats": ["Our PAW files hold the 4f electrons of Ho in the core, as those of a trivalent ion, so its 4f moments and levels are left out unless a method treats that shell by name."]}, "notes": ["Our DFT code calculated the vibrations at Γ from displacements in r²SCAN+D4, for the relaxed crystal."], "structure": {"origin_choice": 2, "cell": {"a": 6.842, "c": 5.984}, "sites": [["Ho", "4a", 0, 0.75, 0.125], ["P", "4b", 0, 0.25, 0.375], ["O", "16h", 0, 0.0742, 0.2145]], "relaxed_in": "r²SCAN+D4", "starting_structure": "a measured one from the Crystallography Open Database"}, "values": {"lowest_optical_vibration_at_Γ_in_cm⁻¹": 114, "highest_vibration_at_Γ_without_the_longitudinal_shift_in_cm⁻¹": 1068}, "notes_on_the_results": {"notes": ["Optical vibrations at Γ in cm⁻¹, each with the element that has the largest share of its kinetic energy: 114 (100% O), 134 (×2, 74% Ho), 144 (94% Ho), 186 (×2, 73% O), 205 (×2, 49% O), 235 (100% O), 272 (54% O), 305 (×2, 73% O), 311 (66% O), 327 (100% O), 342 (×2, 96% O), 417 (100% O), 486 (100% O), 515 (×2, 71% O), 560 (100% O), 575 (×2, 78% O), 632 (66% O), 656 (70% O), 992 (100% O), 997 (×2, 59% O), 1006 (100% O), 1027 (×2, 60% O), 1067 (55% O), 1068 (61% O). In a polar crystal these are the transverse frequencies.", "Each element's frequency in cm⁻¹, if one of its atoms moved in every primitive cell, all in step, with the other atoms held, as a root mean square over sites and directions: Ho 158, P 738 and O 601. The root mean square of all the frequencies at Γ, with the three acoustic ones as zero, is 580 cm⁻¹."]}, "run_times": {"this_calculation": ["Our DFT code, r²SCAN+D4 finite-difference Γ-point phonons with their ground state (12 atoms, 4×4×4 k-mesh): 19 s on 16 vCPUs (AMD EPYC)."]}}